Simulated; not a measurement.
{"formula": "Mg2Cu6Al5", "space_group": "Pm-3", "property": "orbital make-up of the electronic states", "method": {"name": "r²SCAN, with Löwdin's projections of the states", "program": "our DFT code", "known_error": "In our tests on 61 crystals, our DFT code and VASP agreed within 0.05 eV on a centre and 1 point on a share nine times in ten, but another choice of orbitals often changes a share by 10 to 60% of itself, and typically moves a centre by 0.1 eV, or by 0.3 for an early metal's d and 0.7 for a metal's p."}, "notes": ["Our DFT code projects the states on free atoms' orbitals, made orthogonal by Löwdin's method, and our own script averages over energy, so counts and shares are approximate.", "A shell's centre is the mean energy of the middle 80% of its filled states, over all its element's atoms, and its marks are the means around their 10% and 90% points. Its count includes its share of the bonds, so a formally empty shell has one too.", "Energies are from the Fermi level, and states are counted down to −12 eV, or −17 for Al 3p. A shell may have gaps between its marks, so its centre is a mean and needn't be a level. Weight in a distant band can pull a mark far out, and the centre too.", "Densities of states are of both spins, and are converged to about 5%, except beside narrow peaks and in dips. Those at the Fermi level are averaged over about 0.1 eV, so beside a steep edge they take in its tail."], "caution": "Some of these results are doubtful; see the notes after them.", "structure": {"cell": {"a": 8.194}, "sites": [["Mg", "6f", 0.3208, 0, 0.5], ["Cu", "6e", 0.2274, 0, 0], ["Cu", "12k", 0.5, 0.2452, 0.3348], ["Al", "1b", 0.5, 0.5, 0.5], ["Al", "6g", 0.1666, 0.5, 0], ["Al", "8i", 0.2179, 0.2179, 0.2179]], "relaxed_in": "r²SCAN", "starting_structure": "a calculated one from the Materials Project"}, "values": {"filled_shells": {"Cu 3d": {"electrons_per_atom": 9.7, "centre_eV": -3.76, "lower_mark_eV": -4.9, "upper_mark_eV": -2.7}, "Al 3p": {"electrons_per_atom": 2.7, "centre_eV": -3.75, "lower_mark_eV": -7.6, "upper_mark_eV": -0.7}}, "states_at_the_fermi_level_per_eV_per_atom": 0.23, "mean_states_per_eV_per_atom_in_ranges_from_the_fermi_level": {"−1.5 to 0 eV": 0.33, "−0.3 to 0 eV": 0.28, "0 to 0.3 eV": 0.22, "0 to 1.5 eV": 0.21}, "shares_at_the_fermi_level_percent": {"Al 3p": 48, "Cu 3d": 13, "the rest": 40}, "states_at_the_fermi_level_per_eV_per_atom_of_its_element": {"Cu 3d": 0.064, "Al 3p": 0.29}}, "ground_state": {"method": "r²SCAN", "program": "our DFT code", "energy_above_hull_meV_per_atom": 0, "magnetic_order": "none"}, "notes_on_the_results": {"notes": ["Within 1.5 eV of the Fermi level the density of states, per eV and atom and averaged over about 0.1 eV, is highest (0.42) at −1.30 eV. Within 1.5 eV of the Fermi level it is lowest (0.15) at +0.55 eV.", "The rest of the states lies in shells that aren't named, such as most elements' outer s, or in no orbital, as between the atoms. At the Fermi level it is so large that the named shells are a poor description. Most metals' empty p shells aren't projected on, so their neighbours' counts and shares take in part of that weight."]}, "run_times": {"this_property": ["Our DFT code, r²SCAN single point with density of states (39 atoms, 5×5×5 k-mesh, 8×8×8 k-mesh for the density of states): 64 s on 16 vCPUs (AMD EPYC)."]}}